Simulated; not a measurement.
{"formula": "CsH2PO4", "space_group": "P2_1/m", "property": "relaxed structure and ground state", "method": {"name": "r²SCAN0", "program": "dft", "in_general": "The crystal is relaxed with density functional theory in a plane-wave PAW code, using r²SCAN0, a hybrid of r²SCAN with a quarter of exact exchange, with spin. DFT starts from a learned potential's guess (PET-MAD or PET-OMat) where that lies near the starting structure, and from the starting structure too where the guess goes far. A few collinear magnetic orders are tried wherever a moment survives, and the relaxation keeps the starting symmetry unless such an order lowers it. All this is at 0 K, for perfectly ordered crystals, without zero-point energy, spin–orbit coupling, a Hubbard U or long-range dispersion forces. Here r²SCAN relaxes each crystal first and searches its magnetic orders. r²SCAN0 then relaxes it again on a coarser k-mesh, and its energy is corrected to the usual mesh by the change that r²SCAN shows between the two. In HSE06, where we tested it, that leaves an error of about 2 meV per atom in an insulator, and up to 20 in a metal. Where both functionals give a crystal no moments and a gap of over 0.15 eV, and r²SCAN shows that the coarser mesh displaces its structure, that is corrected in the same way.", "caveats": ["In the real crystal, the H of each of the shortest hydrogen bonds lies in one of two places at random. Here it lies midway between them."]}, "structure": {"cell": {"a": 4.896, "b": 6.283, "c": 7.877, "beta": 108.32}, "sites": [["Cs", "2e", 0.4694, 0.25, 0.7347], ["H", "2a", 0, 0, 0], ["H", "2e", 0.6804, 0.25, 0.3513], ["P", "2e", 0.0314, 0.25, 0.2331], ["O", "2e", 0.35, 0.25, 0.3191], ["O", "2e", 0.8938, 0.25, 0.3881], ["O", "4f", 0.0807, 0.5499, 0.8783]], "relaxed_in": "r²SCAN0", "starting_structure": "a calculated one from the Materials Project", "before_relaxation": {"space_group": "P2_1/m", "cell": {"a": 4.949, "b": 6.589, "c": 8.039, "beta": 107.82}, "sites": [["Cs", "2e", 0.4494, 0.25, 0.7318], ["H", "2a", 0, 0, 0], ["H", "2e", 0.6723, 0.25, 0.345], ["P", "2e", 0.0316, 0.25, 0.2298], ["O", "2e", 0.3501, 0.25, 0.318], ["O", "2e", 0.8885, 0.25, 0.3828], ["O", "4f", 0.0796, 0.5555, 0.8802]]}}, "values": {"volume_Å3_per_atom": 14.38, "density_g_per_cm3": 3.32, "formation_energy_eV_per_atom": -1.995, "band_gap_eV": 8.24, "least_direct_gap_eV": 8.34, "magnetic_order": "none"}, "measured": ["Measured at an unlisted temperature, in space group P2_1: a = 4.883 Å, b = 6.372 Å, c = 7.906 Å and β = 107.73° (Itoh et al., Journal of the Physical Society of Japan 52, 2626, 1983; COD 1535907). That crystal had deuterium in place of hydrogen. The relaxed volume is 1.8% smaller. The relaxed crystal is more symmetric than the measured one: its cell's shape differs by strains of up to 1.0%, and its atoms are displaced by up to 0.18 Å."], "notes_on_the_results": {"notes": ["Relaxed CsH₂PO₄: space group P2_1/m, 16 atoms in the primitive cell, 14.38 Å³ per atom, 3.32 g/cm³", "Neighbours: Cs has 13 O at 3.13 to 3.92 Å. H1 has 2 O at 1.19 Å (180° apart). H2 has 1 O at 0.99 Å, and faces 1 O at 1.56 Å (O–H···O 173°). P has 4 O (1 at 1.49, 2 at 1.53 and 1 at 1.57 Å). O1 has 1 P at 1.49 Å and 3 Cs (1 at 3.14 and 2 at 3.33 Å). O2 has 1 H at 0.99 Å, 1 P at 1.57 Å and 4 Cs (1 at 3.25, 2 at 3.59 and 1 at 3.92 Å). O3 has 1 H at 1.19 Å, 1 P at 1.53 Å and 3 Cs (1 at 3.13, 1 at 3.39 and 1 at 3.41 Å). The shortest Cs–P distance is 3.86 Å.", "Formation energy: −1.995 eV per atom, from bcc Cs (space group Im-3m), H₂ molecules, black P (space group Cmce; measured enthalpies start from red P or else from white P, which lies higher) and O₂ molecules.", "Magnetism: no moments.", "r²SCAN had relaxed the crystal to 14.51 Å³ per atom.", "Band gap (r²SCAN0): 8.24 eV, indirect, from the zone-boundary point k = (0.5, 0, 0) to Γ. The least direct gap is 8.34 eV, at Γ. On this structure r²SCAN's gap is 6.03 eV, and its least direct gap is 6.14 eV. Here k is in the reciprocal axes of the conventional cell."]}, "run_times": {"this_calculation": ["The learned potential PET-MAD, first guess at the structure, which DFT may not use (16 atoms): 13 s on 4 vCPUs (Intel Xeon).", "r²SCAN single point, 2 runs (16 atoms): 4 s (16 k-points) and 8 s (40 k-points, spin-polarised) on 4 vCPUs (AMD EPYC).", "r²SCAN single point, 2 runs (16 atoms, 162 k-points): 5 s each on 16 vCPUs (AMD EPYC).", "r²SCAN relaxation (16 atoms, 40 k-points, 7 steps): 14 s on 16 vCPUs (AMD EPYC).", "r²SCAN0 relaxation (16 atoms, 16 k-points, 6 steps): 41 s on 16 vCPUs (AMD EPYC).", "r²SCAN single point with band energies (16 atoms, 54 k-points, bands at 104 k-points): 10 s on 16 vCPUs (AMD EPYC).", "r²SCAN single point with band energies (16 atoms, 54 k-points, bands at 26 k-points): 7 s on 4 vCPUs (AMD EPYC).", "r²SCAN0 single point with band energies (16 atoms, 24 k-points, bands at 1 k-point): 9 s on 16 vCPUs (AMD EPYC).", "Together these used 25 vCPU-minutes."]}}